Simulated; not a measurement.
{"formula": "Ce2US6", "space_group": "Immm", "property": "Bader charges", "method": {"name": "r²SCAN, with Bader's analysis of the density", "program": "our DFT code", "known_error": "In our tests on over 100 crystals, our DFT code's and VASP's mean charges of an element differed by 0.01 e in the median, and by about 0.3 e at most, in perchlorates, where our DFT code's match a calculation with all the electrons."}, "notes": ["A Bader charge is not an oxidation state: in a salt it's usually smaller, and in an alloy it also counts how the atoms share the space.", "Our own script averages the atoms' charges, and gives any maximum of the density on a bond between two like atoms of a non-metal or metalloid to those atoms.", "The values leave out spin–orbit coupling.", "The remaining notes are on the crystal's structure and ground state.", "r²SCAN leaves the 4f electron of trivalent Ce at the Fermi level, which can make an insulator a metal. A partly filled 4f shell has several states in r²SCAN, and a calculation can end in one that is up to 0.1 eV per atom above the lowest.", "A partly filled 5f shell has several states in r²SCAN, and a calculation can end in one that is up to 0.1 eV per atom above the lowest, with another gap and another ranking of the magnetic orders.", "The ground state's moments on uranium are the spins alone, without the orbital moments that spin–orbit coupling brings. The real moments on uranium, and their order, may be quite different, or they may vanish.", "r²SCAN puts the filled 5f levels of uranium too high and the empty ones too low, so the real gap may be much wider than r²SCAN's.", "r²SCAN can choose the wrong magnetic order, or give one to a crystal that really has none."], "caution": "The crystal's structure or ground state is in some doubt; see the notes after the results.", "structure": {"cell": {"a": 4.69, "b": 6.535, "c": 13.709}, "sites": [["Ce", "4i", 0, 0, 0.3348], ["U", "2a", 0, 0, 0], ["S", "4h", 0, 0.2568, 0.5], ["S", "8l", 0, 0.2492, 0.1641]], "relaxed_in": "r²SCAN", "starting_structure": "a calculated one from the Alexandria database"}, "values": {"mean_charges_e": {"Ce": 1.99, "U": 2.18, "S": -1.03}, "mean_basin_volumes_Å3": {"Ce": 18.3, "U": 18.9, "S": 25.8}}, "ground_state": {"method": "r²SCAN", "program": "our DFT code", "energy_above_hull_meV_per_atom": 41, "magnetic_order": "antiferromagnetic"}, "notes_on_the_results": {"notes": ["The remaining notes are on the crystal's structure and ground state.", "Relaxing the crystal in its magnetic order failed or led to another order, so its structure is not its own minimum.", "Its Ce comes out tetravalent, with no moment, which is doubtful in a compound without N, O, F or Cl: in our tests Ce was trivalent in all 30 such compounds that had a gap and a measured structure, though most of their formulas ask for that. So the real crystal, if it exists, may have moments on Ce, and then a narrower gap or none, whatever the method's usual error."]}, "run_times": {"this_property": ["Our DFT code, r²SCAN single point with Bader charges (18 atoms, 96 k-points, spin-polarised): 9.1 min on 16 vCPUs (Intel Xeon)."]}}